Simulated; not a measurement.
{"formula": "La2FeC2", "space_group": "C2/m", "property": "orbital make-up of the electronic states", "method": {"name": "r²SCAN, with Löwdin's projections of the states", "program": "our DFT code", "known_error": "In our tests on 61 crystals, our DFT code and VASP agreed within 0.05 eV on a centre and 1 point on a share nine times in ten, but another choice of orbitals often changes a share by 10 to 60% of itself, and typically moves a centre by 0.1 eV, or by 0.3 for an early metal's d and 0.7 for a metal's p."}, "notes": ["Our DFT code projects the states on free atoms' orbitals, made orthogonal by Löwdin's method, and our own script averages over energy, so counts and shares are approximate.", "A shell's centre is the mean energy of the middle 80% of its filled states, over all its element's atoms, and its marks are the means around their 10% and 90% points. Its count includes its share of the bonds, so a formally empty shell has one too.", "Energies are from the Fermi level, and states are counted down to −12 eV, or −17 for La 5d and C 2p. A shell may have gaps between its marks, so its centre is a mean and needn't be a level. Weight in a distant band can pull a mark far out, and the centre too.", "Densities of states are of both spins, and are converged to about 5%, except beside narrow peaks and in dips. Those at the Fermi level are averaged over about 0.1 eV, so beside a steep edge they take in its tail.", "The rest of the states lies in shells that aren't named, such as most elements' outer s, or in no orbital, as between the atoms. Most metals' empty p shells aren't projected on, so their neighbours' counts and shares take in part of that weight.", "The d shell of La is wide enough to take in part of the neighbours' states, so its weight in the filled states and at the Fermi level can be too high.", "The f shell of La is empty in the free atom, so its count is mixed in from other states, and its weight in the filled states and at the Fermi level depends much on the projection.", "The remaining notes are on the crystal's structure and ground state.", "r²SCAN puts the magnetic metals Cr, Fe and Co too low in energy beside many of their compounds, so one that has been made can seem unstable, most of all where that element is among its competing phases.", "r²SCAN can give a metal moments that are too large, or that the real one lacks, and can choose the wrong order."], "structure": {"cell": {"a": 11.369, "b": 5.478, "c": 7.026, "beta": 123.56}, "sites": [["La", "4i", 0.0472, 0, 0.2918], ["La", "4i", 0.3105, 0, 0.879], ["Fe", "4i", 0.3716, 0, 0.3692], ["C", "4i", 0.1843, 0, 0.1081], ["C", "4i", 0.4896, 0, 0.6951]], "relaxed_in": "r²SCAN", "starting_structure": "a calculated one from the Alexandria database"}, "values": {"filled_shells": {"La 5d": {"electrons_per_atom": 2.1, "centre_eV": null, "lower_mark_eV": null, "upper_mark_eV": -0.5}, "La 4f": {"electrons_per_atom": 0.2, "centre_eV": -1.86, "lower_mark_eV": -6.0, "upper_mark_eV": -0.3}, "Fe 3d": {"electrons_per_atom": 6.6, "centre_eV": -2.59, "lower_mark_eV": -4.7, "upper_mark_eV": -0.9}, "C 2p": {"electrons_per_atom": 3.2, "centre_eV": -2.55, "lower_mark_eV": -4.5, "upper_mark_eV": -1.0}}, "states_at_the_fermi_level_per_eV_per_atom": 0.35, "mean_states_per_eV_per_atom_in_ranges_from_the_fermi_level": {"−1.5 to 0 eV": 0.67, "−0.3 to 0 eV": 0.39, "0 to 0.3 eV": 0.32, "0 to 1.5 eV": 0.64}, "shares_at_the_fermi_level_percent": {"La 5d": 43, "Fe 3d": 24, "C 2p": 20, "La 4f": 6, "the rest": 6}, "states_at_the_fermi_level_per_eV_per_atom_of_its_element": {"La 5d": 0.38, "La 4f": 0.055, "Fe 3d": 0.43, "C 2p": 0.17}}, "ground_state": {"method": "r²SCAN", "program": "our DFT code", "energy_above_hull_meV_per_atom": 64, "magnetic_order": "antiferromagnetic"}, "notes_on_the_results": {"notes": ["Part of La 5d lies far down, among the s bands, which pull its lower mark down to −8.7 eV, and can pull its centre too, which comes out at −2.58 eV, so neither is given as a value.", "Within 1.5 eV of the Fermi level the density of states, per eV and atom and averaged over about 0.1 eV, is highest (1.10) at −1.45 eV. Within 1.5 eV of the Fermi level it is lowest (0.31) at +0.10 eV."]}, "run_times": {"this_property": ["Our DFT code, r²SCAN single point with density of states (20 atoms, 140 k-points, 840-point k-mesh for the density of states, spin-polarised): 4.5 min on 16 vCPUs (Intel Xeon)."]}}